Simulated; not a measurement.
{"series": "on several surfaces: first MoCl₅ binds at X–H and loses Cl as HCl; then the grafted group loses Cl as HCl to another X–H; and in this step the grafted group loses Cl as HCl to another X–H", "what_changes": "the surface", "about": "These values are gathered from the members' own records, and the series may have further members that aren't given here. A pair of members is compared in the methods that have both. The methods disagree on it if two put it in opposite orders, each by more than any stated margin, and it's otherwise too close to tell if one is within that margin. Signs are counted likewise. A percentage is null where the mean size is within the margin. Agreement between methods doesn't show that they're right.", "quantities": [{"quantity": "the barrier from the lowest earlier minimum on the surface to the saddle, in eV", "methods_and_checks": [{"for": ["amorphous SiO₂ with 4.1 OH per nm²"], "about": "Plane-wave PAW DFT on slabs in the DFT code, with no zero-point terms. A learned potential proposed the structures, r²SCAN+rVV10 converged them, and any other method is a single point on those. This sort of step missed our check against measurements. Against 4 measured apparent activation energies, of silanes with silica's OH and of water with Al–CH₃, with zero-point terms added, r²SCAN+rVV10 was off by 0.27 eV on average (31% of their mean size), and too low in 2. On the same structures the error was 0.26 eV (30%) in HSE06-D3(BJ), 0.28 eV (33%) in rev-vdW-DF2, 0.48 eV (56%) in RPBE. Of 5 differences over 0.3 eV between those cases, r²SCAN+rVV10 had the right sign in 3, and was off by 0.45 eV (55%) on average. One reference was measured in supercritical CO₂, and one is our slope through two measured rates. No barrier of a metal precursor, or on a nitride, was checked. As a rough test of energies, one molecule's ligand exchanges in r²SCAN+rVV10 released this share of a whole cycle's measured heat, which includes the film's condensation: 72% for Al₂O₃. RPBE has no dispersion term, so can put a state that dispersion binds, as it does a large adsorbed molecule, far too high. The methods' agreement is therefore also counted without it. A value “on a cluster” is a hybrid's on the slab, corrected to the named method on a cluster that is cut from it, and so isn't independent of that hybrid's."}, {"for": ["hydroxylated α-Al₂O₃(0001), with 15.3 bridging OH per nm²"], "about": "Plane-wave PAW DFT on slabs in the DFT code, with no zero-point terms. A learned potential proposed the structures, r²SCAN+rVV10 converged them, and any other method is a single point on those. This sort of step missed our check against measurements. Against 4 measured apparent activation energies, of silanes with silica's OH and of water with Al–CH₃, with zero-point terms added, r²SCAN+rVV10 was off by 0.27 eV on average (31% of their mean size), and too low in 2. On the same structures the error was 0.26 eV (30%) in HSE06-D3(BJ), 0.28 eV (33%) in rev-vdW-DF2, 0.48 eV (56%) in RPBE. Of 5 differences over 0.3 eV between those cases, r²SCAN+rVV10 had the right sign in 3, and was off by 0.45 eV (55%) on average. One reference was measured in supercritical CO₂, and one is our slope through two measured rates. No barrier of a metal precursor, or on a nitride, was checked. As a rough test of energies, one molecule's ligand exchanges in r²SCAN+rVV10 released this share of a whole cycle's measured heat, which includes the film's condensation: 72% for Al₂O₃. RPBE has no dispersion term, so can put a state that dispersion binds, as it does a large adsorbed molecule, far too high. The methods' agreement is therefore also counted without it."}], "members": [{"member": "amorphous SiO₂ with 4.1 OH per nm²", "note": "Its first exchange was kept to paired silanols, and so may be at another site than that exchange's own record has. It lies at whichever site of one amorphous patch its own search chose, so a difference from another member can be that of their sites.", "r²SCAN+rVV10": 0.8, "CCSD(T) on a cluster": 0.97, "HSE06-D3(BJ)": 1.01, "rev-vdW-DF2": 0.73, "RPBE": 0.94, "ωB97M-V on a cluster": 1.03}, {"member": "hydroxylated α-Al₂O₃(0001), with 15.3 bridging OH per nm²", "note": "Its own record lists a doubt. Its path starts with a bond already parted, so its barrier may be only a later part's.", "r²SCAN+rVV10": 0.64, "HSE06-D3(BJ)": 0.61, "rev-vdW-DF2": 0.58, "RPBE": 0.6}], "agreement": {"margin": 0.03, "all methods but CCSD(T) on a cluster and RPBE and ωB97M-V on a cluster": {"on_each_member's_sign": {"agree": 2, "disagree": 0}, "on_each_pair's_order": {"agree": 1, "disagree": 0}}, "all methods": {"on_each_member's_sign": {"agree": 2, "disagree": 0}, "on_each_pair's_order": {"agree": 1, "disagree": 0}}, "HSE06-D3(BJ) against r²SCAN+rVV10": {"on_each_member's_sign": {"agree": 2, "disagree": 0}, "on_each_pair's_order": {"agree": 1, "disagree": 0}, "mean_difference": 0.09, "mean_absolute_difference_as_percent_of_the_mean_size": 16.7, "mean_absolute_difference_in_changes_between_members_as_percent_of_their_mean_size": 150.0}, "rev-vdW-DF2 against r²SCAN+rVV10": {"on_each_member's_sign": {"agree": 2, "disagree": 0}, "on_each_pair's_order": {"agree": 1, "disagree": 0}, "mean_difference": -0.065, "mean_absolute_difference_as_percent_of_the_mean_size": 9.0, "mean_absolute_difference_in_changes_between_members_as_percent_of_their_mean_size": 6.3}, "RPBE against r²SCAN+rVV10": {"on_each_member's_sign": {"agree": 2, "disagree": 0}, "on_each_pair's_order": {"agree": 1, "disagree": 0}, "mean_difference": 0.05, "mean_absolute_difference_as_percent_of_the_mean_size": 12.5, "mean_absolute_difference_in_changes_between_members_as_percent_of_their_mean_size": 112.5}}}, {"quantity": "the largest rise on the whole way from the reactants to the products, any desorption included, in eV", "methods_and_checks": [{"for": ["amorphous SiO₂ with 4.1 OH per nm²"], "about": "Plane-wave PAW DFT on slabs in the DFT code, with no zero-point terms. A learned potential proposed the structures, r²SCAN+rVV10 converged them, and any other method is a single point on those. This sort of step missed our check against measurements. Against 4 measured apparent activation energies, of silanes with silica's OH and of water with Al–CH₃, with zero-point terms added, r²SCAN+rVV10 was off by 0.27 eV on average (31% of their mean size), and too low in 2. On the same structures the error was 0.26 eV (30%) in HSE06-D3(BJ), 0.28 eV (33%) in rev-vdW-DF2, 0.48 eV (56%) in RPBE. Of 5 differences over 0.3 eV between those cases, r²SCAN+rVV10 had the right sign in 3, and was off by 0.45 eV (55%) on average. One reference was measured in supercritical CO₂, and one is our slope through two measured rates. No barrier of a metal precursor, or on a nitride, was checked. As a rough test of energies, one molecule's ligand exchanges in r²SCAN+rVV10 released this share of a whole cycle's measured heat, which includes the film's condensation: 72% for Al₂O₃. RPBE has no dispersion term, so can put a state that dispersion binds, as it does a large adsorbed molecule, far too high. The methods' agreement is therefore also counted without it. A value “on a cluster” is a hybrid's on the slab, corrected to the named method on a cluster that is cut from it, and so isn't independent of that hybrid's."}, {"for": ["hydroxylated α-Al₂O₃(0001), with 15.3 bridging OH per nm²"], "about": "Plane-wave PAW DFT on slabs in the DFT code, with no zero-point terms. A learned potential proposed the structures, r²SCAN+rVV10 converged them, and any other method is a single point on those. This sort of step missed our check against measurements. Against 4 measured apparent activation energies, of silanes with silica's OH and of water with Al–CH₃, with zero-point terms added, r²SCAN+rVV10 was off by 0.27 eV on average (31% of their mean size), and too low in 2. On the same structures the error was 0.26 eV (30%) in HSE06-D3(BJ), 0.28 eV (33%) in rev-vdW-DF2, 0.48 eV (56%) in RPBE. Of 5 differences over 0.3 eV between those cases, r²SCAN+rVV10 had the right sign in 3, and was off by 0.45 eV (55%) on average. One reference was measured in supercritical CO₂, and one is our slope through two measured rates. No barrier of a metal precursor, or on a nitride, was checked. As a rough test of energies, one molecule's ligand exchanges in r²SCAN+rVV10 released this share of a whole cycle's measured heat, which includes the film's condensation: 72% for Al₂O₃. RPBE has no dispersion term, so can put a state that dispersion binds, as it does a large adsorbed molecule, far too high. The methods' agreement is therefore also counted without it."}], "members": [{"member": "amorphous SiO₂ with 4.1 OH per nm²", "note": "Its first exchange was kept to paired silanols, and so may be at another site than that exchange's own record has. It lies at whichever site of one amorphous patch its own search chose, so a difference from another member can be that of their sites.", "r²SCAN+rVV10": 1.07, "CCSD(T) on a cluster": 0.97, "HSE06-D3(BJ)": 1.05, "rev-vdW-DF2": 0.91, "RPBE": 0.94, "ωB97M-V on a cluster": 1.03}, {"member": "hydroxylated α-Al₂O₃(0001), with 15.3 bridging OH per nm²", "note": "Its own record lists a doubt. Its path starts with a bond already parted, so its barrier may be only a later part's.", "r²SCAN+rVV10": 1.11, "HSE06-D3(BJ)": 1.03, "rev-vdW-DF2": 1.01, "RPBE": 0.6}], "agreement": {"margin": 0.03, "all methods but CCSD(T) on a cluster and RPBE and ωB97M-V on a cluster": {"on_each_member's_sign": {"agree": 2, "disagree": 0}, "on_each_pair's_order": {"agree": 0, "disagree": 0, "too_close_to_tell": 1}}, "all methods": {"on_each_member's_sign": {"agree": 2, "disagree": 0}, "on_each_pair's_order": {"agree": 0, "disagree": 1}}, "HSE06-D3(BJ) against r²SCAN+rVV10": {"on_each_member's_sign": {"agree": 2, "disagree": 0}, "on_each_pair's_order": {"agree": 0, "disagree": 0, "too_close_to_tell": 1}, "mean_difference": -0.05, "mean_absolute_difference_as_percent_of_the_mean_size": 4.6, "mean_absolute_difference_in_changes_between_members_as_percent_of_their_mean_size": 150.0}, "rev-vdW-DF2 against r²SCAN+rVV10": {"on_each_member's_sign": {"agree": 2, "disagree": 0}, "on_each_pair's_order": {"agree": 1, "disagree": 0}, "mean_difference": -0.13, "mean_absolute_difference_as_percent_of_the_mean_size": 11.9, "mean_absolute_difference_in_changes_between_members_as_percent_of_their_mean_size": 150.0}, "RPBE against r²SCAN+rVV10": {"on_each_member's_sign": {"agree": 2, "disagree": 0}, "on_each_pair's_order": {"agree": 0, "disagree": 1}, "mean_difference": -0.32, "mean_absolute_difference_as_percent_of_the_mean_size": 29.4, "mean_absolute_difference_in_changes_between_members_as_percent_of_their_mean_size": 950.0}}}, {"quantity": "the reaction energy, in eV", "methods_and_checks": [{"for": ["amorphous SiO₂ with 4.1 OH per nm²"], "about": "Plane-wave PAW DFT on slabs in the DFT code, with no zero-point terms. A learned potential proposed the structures, r²SCAN+rVV10 converged them, and any other method is a single point on those. This sort of step missed our check against measurements. Against 4 measured apparent activation energies, of silanes with silica's OH and of water with Al–CH₃, with zero-point terms added, r²SCAN+rVV10 was off by 0.27 eV on average (31% of their mean size), and too low in 2. On the same structures the error was 0.26 eV (30%) in HSE06-D3(BJ), 0.28 eV (33%) in rev-vdW-DF2, 0.48 eV (56%) in RPBE. Of 5 differences over 0.3 eV between those cases, r²SCAN+rVV10 had the right sign in 3, and was off by 0.45 eV (55%) on average. One reference was measured in supercritical CO₂, and one is our slope through two measured rates. No barrier of a metal precursor, or on a nitride, was checked. As a rough test of energies, one molecule's ligand exchanges in r²SCAN+rVV10 released this share of a whole cycle's measured heat, which includes the film's condensation: 72% for Al₂O₃. RPBE has no dispersion term, so can put a state that dispersion binds, as it does a large adsorbed molecule, far too high. The methods' agreement is therefore also counted without it. A value “on a cluster” is a hybrid's on the slab, corrected to the named method on a cluster that is cut from it, and so isn't independent of that hybrid's."}, {"for": ["hydroxylated α-Al₂O₃(0001), with 15.3 bridging OH per nm²"], "about": "Plane-wave PAW DFT on slabs in the DFT code, with no zero-point terms. A learned potential proposed the structures, r²SCAN+rVV10 converged them, and any other method is a single point on those. This sort of step missed our check against measurements. Against 4 measured apparent activation energies, of silanes with silica's OH and of water with Al–CH₃, with zero-point terms added, r²SCAN+rVV10 was off by 0.27 eV on average (31% of their mean size), and too low in 2. On the same structures the error was 0.26 eV (30%) in HSE06-D3(BJ), 0.28 eV (33%) in rev-vdW-DF2, 0.48 eV (56%) in RPBE. Of 5 differences over 0.3 eV between those cases, r²SCAN+rVV10 had the right sign in 3, and was off by 0.45 eV (55%) on average. One reference was measured in supercritical CO₂, and one is our slope through two measured rates. No barrier of a metal precursor, or on a nitride, was checked. As a rough test of energies, one molecule's ligand exchanges in r²SCAN+rVV10 released this share of a whole cycle's measured heat, which includes the film's condensation: 72% for Al₂O₃. RPBE has no dispersion term, so can put a state that dispersion binds, as it does a large adsorbed molecule, far too high. The methods' agreement is therefore also counted without it."}], "members": [{"member": "amorphous SiO₂ with 4.1 OH per nm²", "note": "Its first exchange was kept to paired silanols, and so may be at another site than that exchange's own record has. It lies at whichever site of one amorphous patch its own search chose, so a difference from another member can be that of their sites.", "r²SCAN+rVV10": 1.07, "CCSD(T) on a cluster": 0.95, "HSE06-D3(BJ)": 1.05, "rev-vdW-DF2": 0.91, "RPBE": 0.43, "ωB97M-V on a cluster": 1.03}, {"member": "hydroxylated α-Al₂O₃(0001), with 15.3 bridging OH per nm²", "note": "Its own record lists a doubt. Its path starts with a bond already parted, so its barrier may be only a later part's.", "r²SCAN+rVV10": 1.03, "HSE06-D3(BJ)": 0.97, "rev-vdW-DF2": 0.92, "RPBE": 0.36}], "agreement": {"margin": 0.03, "all methods but CCSD(T) on a cluster and RPBE and ωB97M-V on a cluster": {"on_each_member's_sign": {"agree": 2, "disagree": 0}, "on_each_pair's_order": {"agree": 0, "disagree": 0, "too_close_to_tell": 1}}, "all methods": {"on_each_member's_sign": {"agree": 2, "disagree": 0}, "on_each_pair's_order": {"agree": 0, "disagree": 0, "too_close_to_tell": 1}}, "HSE06-D3(BJ) against r²SCAN+rVV10": {"on_each_member's_sign": {"agree": 2, "disagree": 0}, "on_each_pair's_order": {"agree": 1, "disagree": 0}, "mean_difference": -0.04, "mean_absolute_difference_as_percent_of_the_mean_size": 3.8, "mean_absolute_difference_in_changes_between_members_as_percent_of_their_mean_size": 100.0}, "rev-vdW-DF2 against r²SCAN+rVV10": {"on_each_member's_sign": {"agree": 2, "disagree": 0}, "on_each_pair's_order": {"agree": 0, "disagree": 0, "too_close_to_tell": 1}, "mean_difference": -0.135, "mean_absolute_difference_as_percent_of_the_mean_size": 12.9, "mean_absolute_difference_in_changes_between_members_as_percent_of_their_mean_size": 125.0}, "RPBE against r²SCAN+rVV10": {"on_each_member's_sign": {"agree": 2, "disagree": 0}, "on_each_pair's_order": {"agree": 1, "disagree": 0}, "mean_difference": -0.655, "mean_absolute_difference_as_percent_of_the_mean_size": 62.4, "mean_absolute_difference_in_changes_between_members_as_percent_of_their_mean_size": 75.0}}}]}